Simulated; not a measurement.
{"material": "amorphous Al₀.₉Si₀.₁O₀.₃₄N₀.₈ on GaN", "family": "amorphous insulators on GaN and silicon carbide", "design": {"channel": "GaN", "host": "Al", "guest": "Si", "share": 0.1, "nitrogen": 0.7}, "what": "one periodic stack of amorphous Al₀.₉Si₀.₁O₀.₃₄N₀.₈ and GaN(0001), with two interfaces", "formula": "Al63Ga120H18N181O26Si7", "method": "Quenched from the melt with the learned potential PET-MAD, and partly relaxed in r²SCAN with the channel's inner planes held. The barriers use this stack's line-up, HSE06 edges for the channel, and dielectric-dependent PBE0 edges for the vibrating glass. The channel is two mirrored halves, whose backs are capped with hydrogen and face each other across a gap.", "check_against_measurements": {"summary": "Barriers for holes were compared with 18 photoemission values from three groups, mostly of simple oxides on GaN. A change of insulator within one group's values was 0.63 eV off, against 1.03 eV for predicting no change, but among the metal oxides alone it was hardly better than predicting no change. Barriers for electrons failed the same check (1.6 eV off, no better than no change), and oxynitrides, the interface's own dipole and the other properties are unchecked.", "properties": {"barrier for holes": {"bar": "missed, with an error in a change of 0.63 eV, where 0.5 was allowed and predicting no change gives 1.03", "least_change_taken_as_resolved": "0.65 eV"}}, "failed": {"barrier for electrons": "an error in a change of 1.63 eV, against a bar of 0.50 and 1.60 for predicting no change"}}, "known_limit": "Against 12 measured cases on GaN and SiC, ten of this method's conduction edges were within about 0.8 eV, as often high as low. MgO's was about 3 eV too low, and that of an oxide of Al and Ti 1.5 eV too high. So a change in the barrier for electrons between insulators was no better than predicting none.", "caveats": ["By our own rule, a cell is partly crystallised if its cations' strongest Bragg peak is over half a perfect crystal's. Glassy ones have 0.15 to 0.4 of it, and some lie between.", "The hybrid's gaps of these glasses can miss those of real films by about 2 eV either way. Silica's is 9.9 eV against a measured 8.9 (Afanas'ev and Stesmans, 2000), and MgO's barriers on GaN are 2.3 eV for holes and 0.1 for electrons, against a measured 1.2 and 2.8 (Supardan and colleagues, 2019)."], "quench_ps": 13.8, "partly_crystallised": false, "strongest_bragg_peak_of_the_cations": 0.323, "barriers_ev": {"electrons": 1.585, "holes": -0.222}, "r2scan_gap_at_one_k_point_ev": 0.884, "largest_force_left_ev_angstrom": 0.04, "structure_from_learned_potential": {"lattice_angstrom": [[9.567, 5.524, 0.0], [-9.567, 5.524, 0.0], [0.0, 0.0, 48.102]], "sites_fractional": [["Ga", 0.0086, 0.5062, 0.5879], ["Ga", 0.1695, 0.8371, 0.5835], ["Ga", 0.0008, 0.0015, 0.5793], ["Ga", 0.1668, 0.3423, 0.5838], ["Ga", 0.3404, 0.675, 0.5836], ["Ga", 0.3287, 0.1656, 0.581], ["Ga", 0.5022, 0.5034, 0.5792], ["Ga", 0.67, 0.8394, 0.5792], ["Ga", 0.5108, 0.0111, 0.587], ["Ga", 0.667, 0.3382, 0.5858], ["Ga", 0.8359, 0.6684, 0.5838], ["Ga", 0.8375, 0.1679, 0.5819], ["N", 0.171, 0.6711, 0.5706], ["N", 0.3394, 0.0039, 0.571], ["N", 0.1675, 0.1744, 0.5689], ["N", 0.3369, 0.5074, 0.5689], ["N", 0.5018, 0.8431, 0.5696], ["N", 0.4994, 0.3325, 0.5702], ["N", 0.6713, 0.6677, 0.5688], ["N", 0.8371, 0.005, 0.5669], ["N", 0.6711, 0.1745, 0.5716], ["N", 0.8372, 0.5002, 0.5721], ["N", 0.0016, 0.8314, 0.5691], ["N", 0.0006, 0.3393, 0.5709], ["Ga", 0.1667, 0.6665, 0.53], ["Ga", 0.3345, 0.9996, 0.5297], ["Ga", 0.167, 0.1686, 0.5286], ["Ga", 0.333, 0.5011, 0.5288], ["Ga", 0.499, 0.8346, 0.5292], ["Ga", 0.5005, 0.3327, 0.529], ["Ga", 0.6684, 0.667, 0.5284], ["Ga", 0.8339, 0.0011, 0.5276], ["Ga", 0.6664, 0.1673, 0.5301], ["Ga", 0.8346, 0.4995, 0.5306], ["Ga", 0.0001, 0.832, 0.5288], ["Ga", 0.0003, 0.335, 0.5298], ["N", 0.0, 0.5, 0.516], ["N", 0.1667, 0.8333, 0.516], ["N", 0.0, 0.0, 0.516], ["N", 0.1667, 0.3333, 0.516], ["N", 0.3333, 0.6667, 0.516], ["N", 0.3333, 0.1667, 0.516], ["N", 0.5, 0.5, 0.516], ["N", 0.6667, 0.8333, 0.516], ["N", 0.5, 0.0, 0.516], ["N", 0.6667, 0.3333, 0.516], ["N", 0.8333, 0.6667, 0.516], ["N", 0.8333, 0.1667, 0.516], ["Ga", 0.0, 0.5, 0.4753], ["Ga", 0.1667, 0.8333, 0.4753], ["Ga", 0.0, 0.0, 0.4753], ["Ga", 0.1667, 0.3333, 0.4753], ["Ga", 0.3333, 0.6667, 0.4753], ["Ga", 0.3333, 0.1667, 0.4753], ["Ga", 0.5, 0.5, 0.4753], ["Ga", 0.6667, 0.8333, 0.4753], ["Ga", 0.5, 0.0, 0.4753], ["Ga", 0.6667, 0.3333, 0.4753], ["Ga", 0.8333, 0.6667, 0.4753], ["Ga", 0.8333, 0.1667, 0.4753], ["N", 0.1667, 0.6667, 0.462], ["N", 0.3333, 1.0, 0.462], ["N", 0.1667, 0.1667, 0.462], ["N", 0.3333, 0.5, 0.462], ["N", 0.5, 0.8333, 0.462], ["N", 0.5, 0.3333, 0.462], ["N", 0.6667, 0.6667, 0.462], ["N", 0.8333, 1.0, 0.462], ["N", 0.6667, 0.1667, 0.462], ["N", 0.8333, 0.5, 0.462], ["N", 0.0, 0.8333, 0.462], ["N", 1.0, 0.3333, 0.462], ["Ga", 0.1667, 0.6667, 0.4213], ["Ga", 0.3333, 1.0, 0.4213], ["Ga", 0.1667, 0.1667, 0.4213], ["Ga", 0.3333, 0.5, 0.4213], ["Ga", 0.5, 0.8333, 0.4213], ["Ga", 0.5, 0.3333, 0.4213], ["Ga", 0.6667, 0.6667, 0.4213], ["Ga", 0.8333, 1.0, 0.4213], ["Ga", 0.6667, 0.1667, 0.4213], ["Ga", 0.8333, 0.5, 0.4213], ["Ga", 0.0, 0.8333, 0.4213], ["Ga", 1.0, 0.3333, 0.4213], ["N", 0.0, 0.5, 0.408], ["N", 0.1667, 0.8333, 0.408], ["N", 0.0, 0.0, 0.408], ["N", 0.1667, 0.3333, 0.408], ["N", 0.3333, 0.6667, 0.408], ["N", 0.3333, 0.1667, 0.408], ["N", 0.5, 0.5, 0.408], ["N", 0.6667, 0.8333, 0.408], ["N", 0.5, 0.0, 0.408], ["N", 0.6667, 0.3333, 0.408], ["N", 0.8333, 0.6667, 0.408], ["N", 0.8333, 0.1667, 0.408], ["Ga", 0.0, 0.5, 0.3673], ["Ga", 0.1667, 0.8333, 0.3673], ["Ga", 0.0, 0.0, 0.3673], ["Ga", 0.1667, 0.3333, 0.3673], ["Ga", 0.3333, 0.6667, 0.3673], ["Ga", 0.3333, 0.1667, 0.3673], ["Ga", 0.5, 0.5, 0.3673], ["Ga", 0.6667, 0.8333, 0.3673], ["Ga", 0.5, 0.0, 0.3673], ["Ga", 0.6667, 0.3333, 0.3673], ["Ga", 0.8333, 0.6667, 0.3673], ["Ga", 0.8333, 0.1667, 0.3673], ["N", 0.1667, 0.6667, 0.354], ["N", 0.3333, 1.0, 0.354], ["N", 0.1667, 0.1667, 0.354], ["N", 0.3333, 0.5, 0.354], ["N", 0.5, 0.8333, 0.354], ["N", 0.5, 0.3333, 0.354], ["N", 0.6667, 0.6667, 0.354], ["N", 0.8333, 1.0, 0.354], ["N", 0.6667, 0.1667, 0.354], ["N", 0.8333, 0.5, 0.354], ["N", 0.0, 0.8333, 0.354], ["N", 1.0, 0.3333, 0.354], ["H", 0.3333, 1.0, 0.3328], ["H", 0.1667, 0.1667, 0.3328], ["H", 0.3333, 0.5, 0.3328], ["H", 0.5, 0.8333, 0.3328], ["H", 0.6667, 0.6667, 0.3328], ["H", 0.6667, 0.1667, 0.3328], ["H", 0.8333, 0.5, 0.3328], ["H", 0.0, 0.8333, 0.3328], ["H", 1.0, 0.3333, 0.3328], ["Ga", 0.0024, 0.4973, 0.9999], ["Ga", 0.173, 0.83, 0.0009], ["Ga", 0.0035, 0.9997, 0.0008], ["Ga", 0.1709, 0.3327, 0.0016], ["Ga", 0.3373, 0.6646, 0.0014], ["Ga", 0.3359, 0.1616, 0.9977], ["Ga", 0.5054, 0.4963, 0.9987], ["Ga", 0.6693, 0.8296, 0.9996], ["Ga", 0.5049, 0.9966, 0.9999], ["Ga", 0.6702, 0.3286, 0.9986], ["Ga", 0.8365, 0.6636, 0.9995], ["Ga", 0.837, 0.1633, 0.9994], ["N", 0.1693, 0.6618, 0.0141], ["N", 0.339, 0.9991, 0.0132], ["N", 0.1728, 0.1663, 0.0131], ["N", 0.3397, 0.4983, 0.0134], ["N", 0.5044, 0.8313, 0.0138], ["N", 0.5022, 0.3285, 0.0123], ["N", 0.6693, 0.6638, 0.0129], ["N", 0.8339, 0.9962, 0.0135], ["N", 0.6701, 0.1635, 0.013], ["N", 0.8349, 0.4962, 0.0132], ["N", 0.004, 0.8308, 0.0135], ["N", 0.0024, 0.3304, 0.0135], ["Ga", 0.1667, 0.666, 0.0544], ["Ga", 0.3343, 0.0005, 0.0538], ["Ga", 0.168, 0.1665, 0.0539], ["Ga", 0.3348, 0.4999, 0.0541], ["Ga", 0.501, 0.8336, 0.0542], ["Ga", 0.5002, 0.3326, 0.0533], ["Ga", 0.667, 0.6663, 0.0537], ["Ga", 0.8331, 0.9996, 0.054], ["Ga", 0.6672, 0.1666, 0.0537], ["Ga", 0.8333, 0.4995, 0.0538], ["Ga", 0.0002, 0.8326, 0.0539], ["Ga", 0.9999, 0.333, 0.0541], ["N", 0.0, 0.5, 0.0673], ["N", 0.1667, 0.8333, 0.0673], ["N", 0.0, 0.0, 0.0673], ["N", 0.1667, 0.3333, 0.0673], ["N", 0.3333, 0.6667, 0.0673], ["N", 0.3333, 0.1667, 0.0673], ["N", 0.5, 0.5, 0.0673], ["N", 0.6667, 0.8333, 0.0673], ["N", 0.5, 0.0, 0.0673], ["N", 0.6667, 0.3333, 0.0673], ["N", 0.8333, 0.6667, 0.0673], ["N", 0.8333, 0.1667, 0.0673], ["Ga", 0.0, 0.5, 0.108], ["Ga", 0.1667, 0.8333, 0.108], ["Ga", 0.0, 0.0, 0.108], ["Ga", 0.1667, 0.3333, 0.108], ["Ga", 0.3333, 0.6667, 0.108], ["Ga", 0.3333, 0.1667, 0.108], ["Ga", 0.5, 0.5, 0.108], ["Ga", 0.6667, 0.8333, 0.108], ["Ga", 0.5, 0.0, 0.108], ["Ga", 0.6667, 0.3333, 0.108], ["Ga", 0.8333, 0.6667, 0.108], ["Ga", 0.8333, 0.1667, 0.108], ["N", 0.1667, 0.6667, 0.1213], ["N", 0.3333, 1.0, 0.1213], ["N", 0.1667, 0.1667, 0.1213], ["N", 0.3333, 0.5, 0.1213], ["N", 0.5, 0.8333, 0.1213], ["N", 0.5, 0.3333, 0.1213], ["N", 0.6667, 0.6667, 0.1213], ["N", 0.8333, 1.0, 0.1213], ["N", 0.6667, 0.1667, 0.1213], ["N", 0.8333, 0.5, 0.1213], ["N", 0.0, 0.8333, 0.1213], ["N", 1.0, 0.3333, 0.1213], ["Ga", 0.1667, 0.6667, 0.162], ["Ga", 0.3333, 1.0, 0.162], ["Ga", 0.1667, 0.1667, 0.162], ["Ga", 0.3333, 0.5, 0.162], ["Ga", 0.5, 0.8333, 0.162], ["Ga", 0.5, 0.3333, 0.162], ["Ga", 0.6667, 0.6667, 0.162], ["Ga", 0.8333, 1.0, 0.162], ["Ga", 0.6667, 0.1667, 0.162], ["Ga", 0.8333, 0.5, 0.162], ["Ga", 0.0, 0.8333, 0.162], ["Ga", 1.0, 0.3333, 0.162], ["N", 0.0, 0.5, 0.1753], ["N", 0.1667, 0.8333, 0.1753], ["N", 0.0, 0.0, 0.1753], ["N", 0.1667, 0.3333, 0.1753], ["N", 0.3333, 0.6667, 0.1753], ["N", 0.3333, 0.1667, 0.1753], ["N", 0.5, 0.5, 0.1753], ["N", 0.6667, 0.8333, 0.1753], ["N", 0.5, 0.0, 0.1753], ["N", 0.6667, 0.3333, 0.1753], ["N", 0.8333, 0.6667, 0.1753], ["N", 0.8333, 0.1667, 0.1753], ["Ga", 0.0, 0.5, 0.216], ["Ga", 0.1667, 0.8333, 0.216], ["Ga", 0.0, 0.0, 0.216], ["Ga", 0.1667, 0.3333, 0.216], ["Ga", 0.3333, 0.6667, 0.216], ["Ga", 0.3333, 0.1667, 0.216], ["Ga", 0.5, 0.5, 0.216], ["Ga", 0.6667, 0.8333, 0.216], ["Ga", 0.5, 0.0, 0.216], ["Ga", 0.6667, 0.3333, 0.216], ["Ga", 0.8333, 0.6667, 0.216], ["Ga", 0.8333, 0.1667, 0.216], ["N", 0.1667, 0.6667, 0.2293], ["N", 0.3333, 1.0, 0.2293], ["N", 0.1667, 0.1667, 0.2293], ["N", 0.3333, 0.5, 0.2293], ["N", 0.5, 0.8333, 0.2293], ["N", 0.5, 0.3333, 0.2293], ["N", 0.6667, 0.6667, 0.2293], ["N", 0.8333, 1.0, 0.2293], ["N", 0.6667, 0.1667, 0.2293], ["N", 0.8333, 0.5, 0.2293], ["N", 0.0, 0.8333, 0.2293], ["N", 1.0, 0.3333, 0.2293], ["H", 0.3333, 1.0, 0.2505], ["H", 0.1667, 0.1667, 0.2505], ["H", 0.3333, 0.5, 0.2505], ["H", 0.5, 0.8333, 0.2505], ["H", 0.6667, 0.6667, 0.2505], ["H", 0.6667, 0.1667, 0.2505], ["H", 0.8333, 0.5, 0.2505], ["H", 0.0, 0.8333, 0.2505], ["H", 1.0, 0.3333, 0.2505], ["N", 0.9144, 0.4449, 0.7083], ["Al", 0.3676, 0.9942, 0.6936], ["N", 0.7716, 0.5808, 0.85], ["N", 0.8093, 0.9546, 0.8075], ["Al", 0.9904, 0.9341, 0.8904], ["N", 0.6131, 0.8868, 0.8657], ["N", 0.8451, 0.1633, 0.959], ["N", 0.2313, 0.8243, 0.7731], ["O", 0.3659, 0.3639, 0.6656], ["Al", 0.0725, 0.5741, 0.6885], ["N", 0.8718, 0.864, 0.7034], ["O", 0.4681, 0.7961, 0.9135], ["N", 0.3496, 0.1523, 0.8594], ["N", 0.9996, 0.9939, 0.9616], ["Al", 0.6142, 0.9247, 0.7263], ["N", 0.5092, 0.9817, 0.9583], ["O", 0.8511, 0.8715, 0.8604], ["Al", 0.0011, 0.2195, 0.7366], ["O", 0.5015, 0.5025, 0.6197], ["N", 0.0586, 0.5468, 0.6275], ["O", 0.83, 0.1179, 0.6197], ["N", 0.8642, 0.9892, 0.9073], ["Al", 0.8625, 0.1529, 0.8956], ["Al", 0.6544, 0.4703, 0.8226], ["N", 0.6506, 0.2489, 0.834], ["Si", 0.3138, 0.6521, 0.8961], ["O", 0.6364, 0.6619, 0.6582], ["N", 0.6722, 0.3235, 0.9582], ["N", 0.0918, 0.3875, 0.8124], ["Al", 0.1704, 0.6616, 0.9478], ["Al", 0.0056, 0.6765, 0.6388], ["N", 0.6819, 0.8414, 0.6174], ["Al", 0.4633, 0.1105, 0.8376], ["O", 0.8155, 0.2239, 0.7854], ["N", 0.1019, 0.1944, 0.7062], ["N", 0.1945, 0.6699, 0.7186], ["Al", 0.4758, 0.5338, 0.8007], ["Al", 0.6658, 0.2294, 0.7962], ["Al", 0.2595, 0.8415, 0.7366], ["N", 0.6495, 0.4413, 0.6778], ["N", 0.0674, 0.3898, 0.7543], ["N", 0.9921, 0.9854, 0.6183], ["N", 0.0842, 0.8663, 0.8665], ["Al", 0.01, 0.8298, 0.9504], ["N", 0.2182, 0.5259, 0.6746], ["Al", 0.3685, 0.9451, 0.7946], ["N", 0.9797, 0.6768, 0.6771], ["Al", 0.6997, 0.801, 0.6824], ["O", 0.3264, 0.0573, 0.8121], ["Al", 0.5051, 0.126, 0.7442], ["Al", 0.5072, 0.3257, 0.9454], ["O", 0.507, 0.7091, 0.8109], ["O", 0.5143, 0.3201, 0.9092], ["Al", 0.6696, 0.5238, 0.6426], ["Al", 0.3285, 0.3405, 0.6307], ["Al", 0.7435, 0.5552, 0.8881], ["N", 0.8728, 0.161, 0.8554], ["Al", 0.2464, 0.3711, 0.6914], ["N", 0.017, 0.3278, 0.9088], ["O", 0.1755, 0.3589, 0.9621], ["Al", 0.5433, 0.9684, 0.8945], ["Al", 0.8182, 0.7977, 0.7392], ["O", 0.7066, 0.1935, 0.6696], ["Al", 0.1838, 0.8493, 0.896], ["Al", 0.1752, 0.9963, 0.8361], ["O", 0.6312, 0.3459, 0.6248], ["Al", 0.4085, 0.1624, 0.8939], ["Al", 0.9965, 0.4977, 0.8952], ["N", 0.1989, 0.9482, 0.7133], ["Al", 0.353, 0.7128, 0.6949], ["Al", 0.049, 0.7646, 0.7818], ["N", 0.34, 0.1502, 0.9564], ["N", 0.1727, 0.6715, 0.9079], ["N", 0.9506, 0.5595, 0.7724], ["Al", 0.2355, 0.1317, 0.7186], ["Al", 0.769, 0.545, 0.7684], ["Al", 0.7799, 0.9776, 0.844], ["N", 0.178, 0.8248, 0.961], ["N", 0.6593, 0.8264, 0.9572], ["N", 0.197, 0.3835, 0.6224], ["N", 0.3148, 0.6581, 0.8606], ["Al", 0.1551, 0.328, 0.7814], ["N", 0.8497, 0.5072, 0.9086], ["Al", 0.9727, 0.4037, 0.7861], ["Al", 0.1579, 0.4955, 0.8463], ["Si", 0.1806, 0.3479, 0.898], ["N", 0.128, 0.135, 0.8249], ["Al", 0.8373, 0.4962, 0.9459], ["Al", 0.9135, 0.051, 0.695], ["O", 0.9532, 0.8338, 0.7625], ["Al", 0.3436, 0.9837, 0.9451], ["Al", 0.4031, 0.3438, 0.7515], ["Al", 0.7731, 0.2539, 0.7066], ["O", 0.4449, 0.9301, 0.8274], ["Si", 0.1998, 0.5266, 0.6374], ["N", 0.6925, 0.6702, 0.9059], ["N", 0.172, 0.8595, 0.6244], ["Al", 0.1623, 0.0987, 0.9391], ["O", 0.336, 0.844, 0.6728], ["Si", 0.84, 0.97, 0.6295], ["N", 0.5209, 0.0277, 0.6287], ["N", 0.1966, 0.3477, 0.8623], ["Si", 0.4776, 0.3347, 0.6869], ["Si", 0.1397, 0.0002, 0.6332], ["O", 0.7686, 0.6046, 0.7326], ["Al", 0.8227, 0.0596, 0.7759], ["N", 0.8381, 0.6639, 0.9592], ["O", 0.195, 0.2197, 0.9122], ["N", 0.3767, 0.9855, 0.9044], ["O", 0.8361, 0.635, 0.6234], ["O", 0.1107, 0.994, 0.6657], ["N", 0.4545, 0.9621, 0.7252], ["N", 0.3057, 0.5076, 0.9108], ["N", 0.7037, 0.8779, 0.7556], ["N", 0.544, 0.7855, 0.6992], ["Al", 0.8431, 0.9956, 0.946], ["Al", 0.5355, 0.686, 0.6322], ["N", 0.3597, 0.6871, 0.6256], ["Al", 0.305, 0.2785, 0.8433], ["N", 0.0282, 0.8518, 0.8129], ["O", 0.3664, 0.1691, 0.7483], ["Si", 0.5003, 0.8214, 0.9491], ["Al", 0.8096, 0.5361, 0.7004], ["N", 0.8169, 0.1162, 0.7191], ["Al", 0.0023, 0.9953, 0.7966], ["O", 0.2814, 0.1593, 0.6215], ["Al", 0.6947, 0.0616, 0.6467], ["Al", 0.822, 0.2997, 0.8512], ["Al", 0.9228, 0.7579, 0.844], ["N", 0.9854, 0.4609, 0.8582], ["N", 0.6691, 0.6133, 0.7905], ["O", 0.4682, 0.4183, 0.8284], ["N", 0.7978, 0.9825, 0.6634], ["N", 0.3834, 0.3521, 0.7143], ["N", 0.0185, 0.1346, 0.7695], ["N", 0.0056, 0.4969, 0.9593], ["Al", 0.6727, 0.6588, 0.9436], ["Al", 0.6812, 0.1619, 0.9441], ["N", 0.101, 0.9283, 0.9188], ["O", 0.6636, 0.3835, 0.7874], ["N", 0.6911, 0.1268, 0.907], ["Al", 0.5719, 0.2091, 0.6511], ["Al", 0.0083, 0.3328, 0.9477], ["Al", 0.3507, 0.8589, 0.6366], ["Al", 0.3417, 0.5006, 0.9477], ["Al", 0.6761, 0.7873, 0.7911], ["Al", 0.0429, 0.5293, 0.7398], ["N", 0.5038, 0.4925, 0.9577], ["O", 0.5306, 0.0828, 0.7788], ["N", 0.3438, 0.4142, 0.777], ["N", 0.436, 0.1677, 0.678], ["Al", 0.0472, 0.2343, 0.8383], ["N", 0.3476, 0.6716, 0.9607], ["Al", 0.036, 0.858, 0.6913], ["Al", 0.4652, 0.7873, 0.8406], ["Al", 0.7141, 0.8238, 0.8886], ["O", 0.6496, 0.2616, 0.7287]]}, "structure_after_r2scan": {"lattice_angstrom": [[9.567, 5.524, 0.0], [-9.567, 5.524, 0.0], [0.0, 0.0, 48.102]], "sites_fractional": [["Ga", 0.005, 0.505, 0.5878], ["Ga", 0.1661, 0.8356, 0.5839], ["Ga", 0.9971, 0.0008, 0.58], ["Ga", 0.1634, 0.3408, 0.5838], ["Ga", 0.3372, 0.6731, 0.584], ["Ga", 0.326, 0.1629, 0.5816], ["Ga", 0.4993, 0.5012, 0.5794], ["Ga", 0.6673, 0.8363, 0.5794], ["Ga", 0.5084, 0.0069, 0.5877], ["Ga", 0.6642, 0.3359, 0.5863], ["Ga", 0.833, 0.6671, 0.5838], ["Ga", 0.8334, 0.1658, 0.5823], ["N", 0.1685, 0.6699, 0.5707], ["N", 0.3367, 0.0019, 0.5712], ["N", 0.1653, 0.1728, 0.5691], ["N", 0.3343, 0.5058, 0.569], ["N", 0.4992, 0.8395, 0.5695], ["N", 0.4966, 0.3305, 0.5705], ["N", 0.6685, 0.6647, 0.5686], ["N", 0.8339, 0.0036, 0.5671], ["N", 0.6677, 0.1725, 0.5717], ["N", 0.8343, 0.4989, 0.5721], ["N", 0.9988, 0.8312, 0.5693], ["N", 0.997, 0.3374, 0.5709], ["Ga", 0.1666, 0.6667, 0.5301], ["Ga", 0.3344, 0.9994, 0.53], ["Ga", 0.1666, 0.1684, 0.5289], ["Ga", 0.3328, 0.5012, 0.5289], ["Ga", 0.4985, 0.8343, 0.5294], ["Ga", 0.5002, 0.3323, 0.5293], ["Ga", 0.6681, 0.6666, 0.5285], ["Ga", 0.8336, 0.0009, 0.5278], ["Ga", 0.6659, 0.167, 0.5304], ["Ga", 0.8341, 0.4993, 0.5307], ["Ga", 0.9998, 0.832, 0.529], ["Ga", 0.9996, 0.3346, 0.53], ["N", 0.0, 0.5, 0.516], ["N", 0.1667, 0.8333, 0.516], ["N", 0.0, 0.0, 0.516], ["N", 0.1667, 0.3333, 0.516], ["N", 0.3333, 0.6667, 0.516], ["N", 0.3333, 0.1667, 0.516], ["N", 0.5, 0.5, 0.516], ["N", 0.6667, 0.8333, 0.516], ["N", 0.5, 0.0, 0.516], ["N", 0.6667, 0.3333, 0.516], ["N", 0.8333, 0.6667, 0.516], ["N", 0.8333, 0.1667, 0.516], ["Ga", 0.0, 0.5, 0.4753], ["Ga", 0.1667, 0.8333, 0.4753], ["Ga", 0.0, 0.0, 0.4753], ["Ga", 0.1667, 0.3333, 0.4753], ["Ga", 0.3333, 0.6667, 0.4753], ["Ga", 0.3333, 0.1667, 0.4753], ["Ga", 0.5, 0.5, 0.4753], ["Ga", 0.6667, 0.8333, 0.4753], ["Ga", 0.5, 0.0, 0.4753], ["Ga", 0.6667, 0.3333, 0.4753], ["Ga", 0.8333, 0.6667, 0.4753], ["Ga", 0.8333, 0.1667, 0.4753], ["N", 0.1667, 0.6667, 0.462], ["N", 0.3333, 1.0, 0.462], ["N", 0.1667, 0.1667, 0.462], ["N", 0.3333, 0.5, 0.462], ["N", 0.5, 0.8333, 0.462], ["N", 0.5, 0.3333, 0.462], ["N", 0.6667, 0.6667, 0.462], ["N", 0.8333, 1.0, 0.462], ["N", 0.6667, 0.1667, 0.462], ["N", 0.8333, 0.5, 0.462], ["N", 0.0, 0.8333, 0.462], ["N", 1.0, 0.3333, 0.462], ["Ga", 0.1667, 0.6667, 0.4213], ["Ga", 0.3333, 1.0, 0.4213], ["Ga", 0.1667, 0.1667, 0.4213], ["Ga", 0.3333, 0.5, 0.4213], ["Ga", 0.5, 0.8333, 0.4213], ["Ga", 0.5, 0.3333, 0.4213], ["Ga", 0.6667, 0.6667, 0.4213], ["Ga", 0.8333, 1.0, 0.4213], ["Ga", 0.6667, 0.1667, 0.4213], ["Ga", 0.8333, 0.5, 0.4213], ["Ga", 0.0, 0.8333, 0.4213], ["Ga", 1.0, 0.3333, 0.4213], ["N", 0.0, 0.5, 0.408], ["N", 0.1667, 0.8333, 0.408], ["N", 0.0, 0.0, 0.408], ["N", 0.1667, 0.3333, 0.408], ["N", 0.3333, 0.6667, 0.408], ["N", 0.3333, 0.1667, 0.408], ["N", 0.5, 0.5, 0.408], ["N", 0.6667, 0.8333, 0.408], ["N", 0.5, 0.0, 0.408], ["N", 0.6667, 0.3333, 0.408], ["N", 0.8333, 0.6667, 0.408], ["N", 0.8333, 0.1667, 0.408], ["Ga", 0.0, 0.5, 0.3673], ["Ga", 0.1667, 0.8333, 0.3673], ["Ga", 0.0, 0.0, 0.3673], ["Ga", 0.1667, 0.3333, 0.3673], ["Ga", 0.3333, 0.6667, 0.3673], ["Ga", 0.3333, 0.1667, 0.3673], ["Ga", 0.5, 0.5, 0.3673], ["Ga", 0.6667, 0.8333, 0.3673], ["Ga", 0.5, 0.0, 0.3673], ["Ga", 0.6667, 0.3333, 0.3673], ["Ga", 0.8333, 0.6667, 0.3673], ["Ga", 0.8333, 0.1667, 0.3673], ["N", 0.1667, 0.6667, 0.354], ["N", 0.3333, 1.0, 0.354], ["N", 0.1667, 0.1667, 0.354], ["N", 0.3333, 0.5, 0.354], ["N", 0.5, 0.8333, 0.354], ["N", 0.5, 0.3333, 0.354], ["N", 0.6667, 0.6667, 0.354], ["N", 0.8333, 1.0, 0.354], ["N", 0.6667, 0.1667, 0.354], ["N", 0.8333, 0.5, 0.354], ["N", 0.0, 0.8333, 0.354], ["N", 1.0, 0.3333, 0.354], ["H", 0.3333, 1.0, 0.3328], ["H", 0.1667, 0.1667, 0.3328], ["H", 0.3333, 0.5, 0.3328], ["H", 0.5, 0.8333, 0.3328], ["H", 0.6667, 0.6667, 0.3328], ["H", 0.6667, 0.1667, 0.3328], ["H", 0.8333, 0.5, 0.3328], ["H", 0.0, 0.8333, 0.3328], ["H", 1.0, 0.3333, 0.3328], ["Ga", 0.9983, 0.4981, 0.9999], ["Ga", 0.169, 0.8308, 0.0008], ["Ga", 0.9997, 0.0003, 0.0007], ["Ga", 0.1671, 0.3341, 0.0018], ["Ga", 0.3337, 0.6659, 0.0015], ["Ga", 0.3315, 0.1617, 0.9978], ["Ga", 0.5013, 0.4973, 0.9988], ["Ga", 0.6653, 0.8305, 0.9996], ["Ga", 0.501, 0.9972, 1.0], ["Ga", 0.6664, 0.3296, 0.9988], ["Ga", 0.8329, 0.665, 0.9996], ["Ga", 0.8334, 0.1637, 0.9996], ["N", 0.166, 0.6628, 0.0142], ["N", 0.3355, 0.9996, 0.0133], ["N", 0.1691, 0.1674, 0.0131], ["N", 0.3362, 0.4995, 0.0136], ["N", 0.5012, 0.8322, 0.014], ["N", 0.4984, 0.3293, 0.0124], ["N", 0.6657, 0.6649, 0.013], ["N", 0.8305, 0.9966, 0.0136], ["N", 0.6667, 0.1641, 0.0131], ["N", 0.8315, 0.4975, 0.0133], ["N", 0.001, 0.832, 0.0136], ["N", 0.9988, 0.3313, 0.0137], ["Ga", 0.1662, 0.666, 0.0543], ["Ga", 0.3339, 0.0005, 0.0538], ["Ga", 0.1677, 0.1667, 0.0538], ["Ga", 0.3344, 0.5001, 0.0541], ["Ga", 0.5007, 0.8338, 0.0542], ["Ga", 0.4997, 0.3326, 0.0532], ["Ga", 0.6665, 0.6665, 0.0536], ["Ga", 0.8326, 0.9995, 0.054], ["Ga", 0.6667, 0.1666, 0.0537], ["Ga", 0.8329, 0.4996, 0.0537], ["Ga", 0.9998, 0.8328, 0.0539], ["Ga", 0.9994, 0.3331, 0.0541], ["N", 0.0, 0.5, 0.0673], ["N", 0.1667, 0.8333, 0.0673], ["N", 0.0, 0.0, 0.0673], ["N", 0.1667, 0.3333, 0.0673], ["N", 0.3333, 0.6667, 0.0673], ["N", 0.3333, 0.1667, 0.0673], ["N", 0.5, 0.5, 0.0673], ["N", 0.6667, 0.8333, 0.0673], ["N", 0.5, 0.0, 0.0673], ["N", 0.6667, 0.3333, 0.0673], ["N", 0.8333, 0.6667, 0.0673], ["N", 0.8333, 0.1667, 0.0673], ["Ga", 0.0, 0.5, 0.108], ["Ga", 0.1667, 0.8333, 0.108], ["Ga", 0.0, 0.0, 0.108], ["Ga", 0.1667, 0.3333, 0.108], ["Ga", 0.3333, 0.6667, 0.108], ["Ga", 0.3333, 0.1667, 0.108], ["Ga", 0.5, 0.5, 0.108], ["Ga", 0.6667, 0.8333, 0.108], ["Ga", 0.5, 0.0, 0.108], ["Ga", 0.6667, 0.3333, 0.108], ["Ga", 0.8333, 0.6667, 0.108], ["Ga", 0.8333, 0.1667, 0.108], ["N", 0.1667, 0.6667, 0.1213], ["N", 0.3333, 1.0, 0.1213], ["N", 0.1667, 0.1667, 0.1213], ["N", 0.3333, 0.5, 0.1213], ["N", 0.5, 0.8333, 0.1213], ["N", 0.5, 0.3333, 0.1213], ["N", 0.6667, 0.6667, 0.1213], ["N", 0.8333, 1.0, 0.1213], ["N", 0.6667, 0.1667, 0.1213], ["N", 0.8333, 0.5, 0.1213], ["N", 0.0, 0.8333, 0.1213], ["N", 1.0, 0.3333, 0.1213], ["Ga", 0.1667, 0.6667, 0.162], ["Ga", 0.3333, 1.0, 0.162], ["Ga", 0.1667, 0.1667, 0.162], ["Ga", 0.3333, 0.5, 0.162], ["Ga", 0.5, 0.8333, 0.162], ["Ga", 0.5, 0.3333, 0.162], ["Ga", 0.6667, 0.6667, 0.162], ["Ga", 0.8333, 1.0, 0.162], ["Ga", 0.6667, 0.1667, 0.162], ["Ga", 0.8333, 0.5, 0.162], ["Ga", 0.0, 0.8333, 0.162], ["Ga", 1.0, 0.3333, 0.162], ["N", 0.0, 0.5, 0.1753], ["N", 0.1667, 0.8333, 0.1753], ["N", 0.0, 0.0, 0.1753], ["N", 0.1667, 0.3333, 0.1753], ["N", 0.3333, 0.6667, 0.1753], ["N", 0.3333, 0.1667, 0.1753], ["N", 0.5, 0.5, 0.1753], ["N", 0.6667, 0.8333, 0.1753], ["N", 0.5, 0.0, 0.1753], ["N", 0.6667, 0.3333, 0.1753], ["N", 0.8333, 0.6667, 0.1753], ["N", 0.8333, 0.1667, 0.1753], ["Ga", 0.0, 0.5, 0.216], ["Ga", 0.1667, 0.8333, 0.216], ["Ga", 0.0, 0.0, 0.216], ["Ga", 0.1667, 0.3333, 0.216], ["Ga", 0.3333, 0.6667, 0.216], ["Ga", 0.3333, 0.1667, 0.216], ["Ga", 0.5, 0.5, 0.216], ["Ga", 0.6667, 0.8333, 0.216], ["Ga", 0.5, 0.0, 0.216], ["Ga", 0.6667, 0.3333, 0.216], ["Ga", 0.8333, 0.6667, 0.216], ["Ga", 0.8333, 0.1667, 0.216], ["N", 0.1667, 0.6667, 0.2293], ["N", 0.3333, 1.0, 0.2293], ["N", 0.1667, 0.1667, 0.2293], ["N", 0.3333, 0.5, 0.2293], ["N", 0.5, 0.8333, 0.2293], ["N", 0.5, 0.3333, 0.2293], ["N", 0.6667, 0.6667, 0.2293], ["N", 0.8333, 1.0, 0.2293], ["N", 0.6667, 0.1667, 0.2293], ["N", 0.8333, 0.5, 0.2293], ["N", 0.0, 0.8333, 0.2293], ["N", 1.0, 0.3333, 0.2293], ["H", 0.3333, 1.0, 0.2505], ["H", 0.1667, 0.1667, 0.2505], ["H", 0.3333, 0.5, 0.2505], ["H", 0.5, 0.8333, 0.2505], ["H", 0.6667, 0.6667, 0.2505], ["H", 0.6667, 0.1667, 0.2505], ["H", 0.8333, 0.5, 0.2505], ["H", 0.0, 0.8333, 0.2505], ["H", 1.0, 0.3333, 0.2505], ["N", 0.906, 0.4431, 0.7092], ["Al", 0.3565, 0.9929, 0.6937], ["N", 0.7662, 0.5866, 0.8494], ["N", 0.7978, 0.9575, 0.808], ["Al", 0.9824, 0.9359, 0.8899], ["N", 0.6047, 0.8889, 0.8662], ["N", 0.8396, 0.1648, 0.9594], ["N", 0.2234, 0.8266, 0.7737], ["O", 0.3524, 0.3611, 0.6657], ["Al", 0.0625, 0.5722, 0.6895], ["N", 0.8602, 0.8599, 0.7037], ["O", 0.4601, 0.7984, 0.914], ["N", 0.3428, 0.1548, 0.8598], ["N", 0.993, 0.9942, 0.9616], ["Al", 0.602, 0.9213, 0.7269], ["N", 0.5025, 0.9827, 0.9587], ["O", 0.8441, 0.8761, 0.8607], ["Al", 0.9953, 0.2162, 0.7373], ["O", 0.495, 0.4985, 0.6199], ["N", 0.0507, 0.544, 0.6273], ["O", 0.8202, 0.1135, 0.6199], ["N", 0.858, 0.9917, 0.9075], ["Al", 0.8545, 0.1553, 0.8958], ["Al", 0.6492, 0.484, 0.8212], ["N", 0.6438, 0.2444, 0.8342], ["Si", 0.3057, 0.6553, 0.8962], ["O", 0.6263, 0.6569, 0.6591], ["N", 0.6656, 0.3246, 0.9585], ["N", 0.085, 0.3876, 0.8127], ["Al", 0.1632, 0.6631, 0.9476], ["Al", 0.999, 0.6746, 0.6392], ["N", 0.6785, 0.8315, 0.6174], ["Al", 0.4566, 0.1144, 0.8374], ["O", 0.807, 0.2227, 0.7855], ["N", 0.0921, 0.1902, 0.7065], ["N", 0.1857, 0.6681, 0.7192], ["Al", 0.4639, 0.5355, 0.8011], ["Al", 0.6604, 0.2362, 0.796], ["Al", 0.2498, 0.8403, 0.7371], ["N", 0.6365, 0.4294, 0.6763], ["N", 0.0599, 0.3863, 0.7544], ["N", 0.9858, 0.9863, 0.619], ["N", 0.0761, 0.868, 0.8659], ["Al", 0.0036, 0.831, 0.9499], ["N", 0.2057, 0.5224, 0.675], ["Al", 0.3612, 0.9492, 0.7948], ["N", 0.9682, 0.672, 0.6775], ["Al", 0.6884, 0.7985, 0.6828], ["O", 0.3183, 0.0608, 0.8123], ["Al", 0.4965, 0.1263, 0.7442], ["Al", 0.4999, 0.3263, 0.9456], ["O", 0.4956, 0.7109, 0.8113], ["O", 0.5061, 0.3195, 0.9098], ["Al", 0.6642, 0.5269, 0.6421], ["Al", 0.3197, 0.336, 0.6309], ["Al", 0.7403, 0.5614, 0.8873], ["N", 0.8658, 0.1643, 0.8562], ["Al", 0.2334, 0.3697, 0.692], ["N", 0.0089, 0.3315, 0.9091], ["O", 0.1696, 0.3639, 0.9627], ["Al", 0.5358, 0.9702, 0.8943], ["Al", 0.7946, 0.7834, 0.7386], ["O", 0.7073, 0.1974, 0.6708], ["Al", 0.1764, 0.8519, 0.8953], ["Al", 0.1698, 0.0003, 0.8362], ["O", 0.6349, 0.3507, 0.625], ["Al", 0.4054, 0.164, 0.8937], ["Al", 0.9882, 0.4996, 0.8948], ["N", 0.188, 0.946, 0.714], ["Al", 0.3431, 0.7115, 0.6956], ["Al", 0.0405, 0.7605, 0.7825], ["N", 0.3329, 0.1506, 0.9567], ["N", 0.1649, 0.6744, 0.9081], ["N", 0.9477, 0.5558, 0.7735], ["Al", 0.2249, 0.1297, 0.7197], ["Al", 0.7739, 0.5642, 0.7683], ["Al", 0.7701, 0.9819, 0.8444], ["N", 0.1714, 0.8262, 0.961], ["N", 0.6529, 0.8275, 0.9575], ["N", 0.1888, 0.3798, 0.6225], ["N", 0.3067, 0.6628, 0.8609], ["Al", 0.1487, 0.3287, 0.7817], ["N", 0.8419, 0.5096, 0.9086], ["Al", 0.9648, 0.4008, 0.7864], ["Al", 0.1509, 0.5005, 0.846], ["Si", 0.1723, 0.3519, 0.8983], ["N", 0.1214, 0.1397, 0.8271], ["Al", 0.8304, 0.4974, 0.9457], ["Al", 0.9025, 0.0477, 0.6957], ["O", 0.91, 0.7696, 0.7613], ["Al", 0.337, 0.9849, 0.9449], ["Al", 0.4025, 0.3506, 0.7516], ["Al", 0.7703, 0.2519, 0.7086], ["O", 0.4363, 0.9331, 0.8277], ["Si", 0.1906, 0.5225, 0.6377], ["N", 0.6876, 0.6737, 0.9059], ["N", 0.1646, 0.8564, 0.6246], ["Al", 0.1549, 0.0994, 0.9387], ["O", 0.326, 0.842, 0.6732], ["Si", 0.8303, 0.9663, 0.6301], ["N", 0.515, 0.0132, 0.628], ["N", 0.1909, 0.3545, 0.863], ["Si", 0.4606, 0.333, 0.6874], ["Si", 0.1322, 0.9964, 0.6336], ["O", 0.7347, 0.585, 0.7307], ["Al", 0.8118, 0.0577, 0.7755], ["N", 0.8321, 0.6654, 0.9593], ["O", 0.1856, 0.2243, 0.9132], ["N", 0.3701, 0.9867, 0.9046], ["O", 0.8314, 0.6371, 0.6234], ["O", 0.1028, 0.9877, 0.6659], ["N", 0.4445, 0.9611, 0.7253], ["N", 0.2973, 0.5116, 0.9114], ["N", 0.693, 0.8743, 0.756], ["N", 0.5333, 0.782, 0.6998], ["Al", 0.8371, 0.9972, 0.946], ["Al", 0.5273, 0.6824, 0.6326], ["N", 0.3517, 0.6817, 0.626], ["Al", 0.2993, 0.2838, 0.8444], ["N", 0.019, 0.8608, 0.8118], ["O", 0.3605, 0.1733, 0.7477], ["Si", 0.4939, 0.8231, 0.9492], ["Al", 0.7956, 0.5275, 0.7009], ["N", 0.8096, 0.1125, 0.7204], ["Al", 0.9949, 0.0109, 0.8006], ["O", 0.2737, 0.1558, 0.6217], ["Al", 0.6844, 0.064, 0.6469], ["Al", 0.8157, 0.3028, 0.8504], ["Al", 0.9144, 0.7638, 0.8431], ["N", 0.9781, 0.4638, 0.858], ["N", 0.656, 0.6149, 0.7912], ["O", 0.4602, 0.4229, 0.829], ["N", 0.7856, 0.98, 0.6638], ["N", 0.3735, 0.358, 0.7146], ["N", 0.0097, 0.1307, 0.7703], ["N", 0.999, 0.4985, 0.9596], ["Al", 0.6668, 0.6602, 0.9434], ["Al", 0.6746, 0.1627, 0.9444], ["N", 0.0938, 0.9302, 0.9184], ["O", 0.6655, 0.3948, 0.7881], ["N", 0.683, 0.1269, 0.9077], ["Al", 0.5923, 0.2517, 0.6575], ["Al", 0.0016, 0.3351, 0.9479], ["Al", 0.3459, 0.8559, 0.6371], ["Al", 0.3353, 0.5033, 0.9478], ["Al", 0.6653, 0.7882, 0.7917], ["Al", 0.0361, 0.5278, 0.7408], ["N", 0.4974, 0.4939, 0.958], ["O", 0.5227, 0.0878, 0.7789], ["N", 0.3361, 0.4134, 0.7771], ["N", 0.4287, 0.169, 0.679], ["Al", 0.041, 0.2406, 0.8394], ["N", 0.3419, 0.674, 0.9611], ["Al", 0.0252, 0.8541, 0.6919], ["Al", 0.4567, 0.7909, 0.8408], ["Al", 0.7073, 0.8268, 0.8886], ["O", 0.6424, 0.259, 0.7287]]}, "definitions": "The barrier for holes is the channel's valence edge less the insulator's, and that for electrons is the insulator's conduction edge less the channel's. By our own rule, the glass's valence edge passes over one filled level for every 20 anions, which in oxides usually puts it 0.2 to 0.7 eV under the highest, and with nitrogen can put it further. Its conduction edge passes over up to as many empty levels that are spread over fewer than ten atoms.", "run_times": ["r²SCAN and HSE06 on the channel's crystal (4 atoms): 11 s on 16 vCPUs (Intel Xeon).", "melt, quench and vibrations of the glass with PET-MAD, 6 runs (131 atoms): 1,209 to 3,843 s each on 4 vCPUs (AMD EPYC, Intel Xeon).", "r²SCAN relaxation of the glass in the DFT code, 6 runs (131 atoms): 107 to 351 s each on 16 vCPUs (AMD EPYC, Intel Xeon).", "levels of the glass in the DFT code, once with HSE06 and twice with dielectric-dependent PBE0, 6 runs (131 atoms): 126 to 212 s each on 16 vCPUs (AMD EPYC, Intel Xeon).", "melt and quench of the insulator on the channel with PET-MAD, 10 runs (325 atoms): 1,555 to 1,961 s each on 16 vCPUs (AMD EPYC).", "r²SCAN relaxation of the stack in the DFT code, 10 runs (415 atoms): 449 to 1,311 s each on 16 vCPUs (Intel Xeon)."]}